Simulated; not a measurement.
{"property": "capture of carriers at a defect's level", "host": "α-Al₂O₃", "formula": "Al2O3", "space_group": "R-3c", "defect": "Mo on a site of Al", "symbol": "Mo_Al", "level": "(+3/+2)", "series": ["Capture at the levels of Mo_Al in α-Al₂O₃", "Capture at the (+3/+2) level of Mo_Al in α-Al₂O₃, alone and with a neighbouring defect", "Capture at the (+3/+2) level of defects on a site of Al in α-Al₂O₃", "Capture at the (+3/+2) level of Mo on a cation's site, in several hosts"], "method": "Every value is calculated by DFT, and not measured, in our plane-wave PAW DFT code. Each is under its method's name: the screened hybrid HSE06; DD-r²SCAN, which is r²SCAN with a share of 1/ε∞ = 0.322 of unscreened exact exchange; the middle-range hybrid HISS; or plain r²SCAN, whose gap is too narrow. The cell has 190 sites, on r²SCAN's lattice, with one mean-value k-point and smooth cutoffs centred on 510 eV (HSE06 and HISS) and 540 eV (DD-r²SCAN and r²SCAN). Each charge's start came from a search of many sites, shapes and spins in r²SCAN and HSE06. HSE06 relaxed those starts. To find two states that a downhill path joins, one charge's structure is then given the other charge and relaxed. Each method relaxed both states at those spins, and followed each along the line through the minima, with closed shells kept unpolarised. Lower electronic states were searched for at both minima's structures, and not at the other points. The points take a looser SCF tolerance than the default, which moved a test's energy by under 0.2 meV. Where the carrier leaves its orbital on the defect, the difference of the two curves is extended as a straight line. Levels have Kumagai and Oba's correction (Phys. Rev. B 89, 195205), and count from that method's own band edges. The ions beyond the cell are added, as a second vibration that a point charge displaces, to the relaxation energies, Huang–Rhys factors, light, barriers and cross-sections. Cross-sections follow Alkauskas, Yan and Van de Walle (Phys. Rev. B 90, 075202), on each method's anharmonic curves. All take HSE06's electron–phonon coupling with the bands within 26 meV of the edge, uncorrected for the cell's charge, and a point charge's Sommerfeld factor at HSE06's harmonic mean mass. That analysis is by our own code. There is no spin–orbit coupling, dispersion term, vibrational entropy or narrowing of the gap by vibrations.", "lab_check": {"result": "This kind missed most of the marks that were set before it was compared with measurements. Only its levels passed. The figures are HSE06's, mostly for Si, Ge and GaN, and no gate oxide or silicon nitride was checked.", "levels": "Passed in HSE06 and DD-r²SCAN, and missed in the other two. 55 of 57 were found, and missed by 0.13 eV on average (10% of the gap), and by up to 0.67. DD-r²SCAN's missed by 0.13, HISS's by 0.18 and r²SCAN's by 0.28. Differences within a host missed by 0.14 eV, which is 90% of their mean size, though those over 0.2 eV had the right sign in 93% of pairs. The only three in oxides (Ga₂O₃ and ZnO) were all about 0.4 eV too shallow (34 to 71% of their depth). HSE06's gaps of GaN and AlN are 8% too narrow, and the other hybrids' 5 to 16% too wide. Oxides' gaps may be further off.", "relaxation_energies": "Missed. 20 were too large by 0.17 eV on average (53% of the measured mean), as an offset and not a factor, and the other hybrids' were larger still. In GaN about 0.07 eV of that comes from how the measured ones are defined. Changes within a host were good to 28%, and those over 0.1 eV had the right sign in 96% of pairs. Ten phonon energies were 37% too low, largely as they leave out the ions beyond the cell.", "light": "Missed. All 16 energies were too low, by 0.45 eV on average (17%; DD-r²SCAN's missed by 12% and HISS's by 11%) and by up to 1.3 in ZnO, though changes over 0.2 eV within a host all had the right sign. Ten widths in GaN were within 11% on average, but their order was unreliable.", "cross_sections": "Missed badly. 30 of 44 got a value. The 16 that release under three times their relaxation energy were off by a median factor of 10, and by up to 10⁵. The other 14 were off by a median factor of about 6,000, and by up to 10¹⁰ or more, nearly all too low, as were all 7 at attractive centres.", "barriers": "Missed. The cross-sections' own had a value for only 11, which missed by 0.02 eV on average, or as much as their size. Of the 16 classical barriers on the curves, 8 were under 0.1 eV, and the rest were 0.12 to 2.3 eV. So a high barrier or a small cross-section here doesn't show that the real capture is slow."}, "known_error": "A random sample, of 69 levels of 25 defects, was repeated in HSE06 in a cell about twice as large, at one k-point. In gaps over 2 eV the levels moved by 0.3% of the gap on average, the relaxation energies by 1.5% of their mean and the barriers by 5% of theirs. In narrower gaps those were 1.3%, 7% and 27%, the last mostly in a few cases. Cross-sections typically moved under twofold, but at worst by over 10⁵ (in Ge). By the later, fuller set of those repeats, about one in nine distances between the minima, and one in seven Huang–Rhys factors, moved by 10% or more. Searching 26 crossings in all coordinates changed their barriers by about 20% of their mean, and lowered 5 by over 0.1 eV. In a small cell, VASP's HSE06 repeated 172 sums of the two relaxation energies to 0.3% of their mean in the wider gaps, and to 0.5% in the narrower. In one more it ended in another electronic state, and was 55% higher. A barrier that rests on an extended curve is rough. Searching 47 defects again, with three times the random moves, found a state that was over 0.1 eV lower at 5 of their 154 stable charges (3%), all in oxides.", "definitions": "Q is the mass-weighted distance along the straight line from the higher charge's minimum (x = 0) to the lower's (x = 1). A charge's relaxation energy is its energy at the other's structure above its own minimum. Its phonon energy is from the cell's curvature along Q about that minimum, and its Huang–Rhys factor counts the phonons in its relaxation. A barrier on the curves is the least classical energy at which the two states meet, with the carrier at its band's edge. Tunnelling or a crossing off the line can make a real activation energy far lower, and a repulsive centre's field adds to it. Marcus's is (released − λ)²/4λ, for the mean relaxation energy λ, where the two are within twofold. A capture is inverted if it releases more than the final charge's relaxation energy. Light's energies are vertical ones, between the level and that band's edge. They're given where they lie in the gap and both charges keep the carrier on the defect, and don't show that it glows. A width is at half height, for a Gaussian. It takes one vibration along the line for all those in the cell, and so is narrower than they would give wherever soft and stiff ones both take part. A cross-section is for direct capture by many phonons alone, into one final structure, and is the coefficient over √(3kT/m), with the density-of-states mass. It leaves out capture through excited or hydrogen-like states, other vibrations, Auger capture and light, so a real one can be far larger. The carrier is taken to be in its band, though many oxides trap holes by themselves. A host's atom between the sites, with an empty site beside it, has sometimes just swung aside by about 1 Å, with its bonds whole. A small v is a vacancy.", "notes_with_values_in_HSE06_unless_they_name_another_method": ["Some of these results are doubtful; see the notes after them."], "band_gap_eV": {"HSE06": 8.11, "DD-r²SCAN": 10.15, "HISS": 9.45, "r²SCAN": 7.15}, "level_above_valence_band_eV": {"HSE06": 1.44, "DD-r²SCAN": 2.13, "HISS": 1.68, "r²SCAN": 0.9}, "distance_between_the_minima_u½Å": {"HSE06": 1.23, "DD-r²SCAN": 1.28, "HISS": 1.28, "r²SCAN": 1.15}, "longest_move_of_an_atom_Å": {"HSE06": 0.12, "DD-r²SCAN": 0.13, "HISS": 0.12, "r²SCAN": 0.11}, "part_of_each_relaxation_energy_from_ions_beyond_the_cell_eV": 0.39, "states": [{"charge": 3, "net_spin_μB": 0, "structure_in_HSE06": "One Mo lies on a 6-fold site of Al, with 6 O at 1.80 to 1.98 Å.", "relaxation_energy_eV": {"HSE06": 1.18, "DD-r²SCAN": 1.28, "HISS": 1.29, "r²SCAN": 1.06}, "phonon_energy_meV": {"HSE06": 68, "DD-r²SCAN": 70, "HISS": 70, "r²SCAN": 67}, "Huang_Rhys_factor": {"HSE06": 15.0, "DD-r²SCAN": 16.0, "HISS": 16.0, "r²SCAN": 14.0}}, {"charge": 2, "net_spin_μB": 1, "structure_in_HSE06": "One Mo lies on a 6-fold site of Al, with 6 O at 1.81 to 2.02 Å.", "relaxation_energy_eV": {"HSE06": 1.22, "DD-r²SCAN": 1.33, "HISS": 1.34, "r²SCAN": 1.1}, "phonon_energy_meV": {"HSE06": 68, "DD-r²SCAN": 69, "HISS": 70, "r²SCAN": 68}, "Huang_Rhys_factor": {"HSE06": 16.0, "DD-r²SCAN": 17.0, "HISS": 17.0, "r²SCAN": 14.0}}], "electron_capture": {"reaction": "Mo_Al(+3) + e⁻ → Mo_Al(+2)", "centre": "attractive", "energy_released_eV": {"HSE06": 6.68, "DD-r²SCAN": 8.02, "HISS": 7.76, "r²SCAN": 6.25}, "barrier_rests_on_an_extended_curve_in": "HSE06, DD-r²SCAN, HISS and r²SCAN", "barrier_on_the_curves_eV": {"HSE06": "over 2.5", "DD-r²SCAN": "over 2.5", "HISS": "over 2.5", "r²SCAN": "over 2.5"}, "Marcus's_barrier_eV": {"HSE06": "over 2.5", "DD-r²SCAN": "over 2.5", "HISS": "over 2.5", "r²SCAN": "over 2.5"}, "emitted_light_eV": {"HSE06": 5.46, "DD-r²SCAN": 6.69, "HISS": 6.42, "r²SCAN": 5.15}, "its_width_at_0_K_eV": {"r²SCAN": 0.69}, "absorbed_light_that_frees_the_carrier_eV": {"HSE06": 7.85, "DD-r²SCAN": 9.3, "HISS": 9.05}, "doubts_on_the_cross_section": "In HSE06 the capture releases over three times its relaxation energy, where one vibration gives far too little, and other routes usually take over. An attractive centre often captures much faster through its hydrogen-like states.", "direct_multiphonon_cross_section_at_300_K_cm²": {"HSE06": "under 1e-24", "DD-r²SCAN": "under 1e-24", "HISS": "under 1e-24", "r²SCAN": "under 1e-24"}, "in_HSE06": {"coupling_eV_per_u½Å": 0.02, "coupling_taken_at": "Mo_Al(+2)", "Sommerfeld_factor_at_300_K": 30.0}}, "hole_capture": {"reaction": "Mo_Al(+2) + h⁺ → Mo_Al(+3)", "centre": "repulsive", "energy_released_eV": {"HSE06": 1.44, "DD-r²SCAN": 2.13, "HISS": 1.68, "r²SCAN": 0.9}, "barrier_on_the_curves_eV": {"HSE06": 0.02, "HISS": 0.03, "r²SCAN": 0.01}, "Marcus's_barrier_eV": {"HSE06": 0.01, "DD-r²SCAN": 0.13, "HISS": 0.03, "r²SCAN": 0.01}, "emitted_light_eV": {"HSE06": 0.26, "DD-r²SCAN": 0.85, "HISS": 0.4}, "absorbed_light_that_frees_the_carrier_eV": {"HSE06": 2.66, "DD-r²SCAN": 3.46, "HISS": 3.02, "r²SCAN": 2.0}, "doubts_on_the_cross_section": "The coupling was taken at a minimum beyond the stretch over which the curves follow one orbital, so it may be another orbital's. The coupling is that of one of several orbitals of nearly the same energy, so the carrier's own may differ. A point charge overstates the repulsion of so heavy or weakly screened a carrier.", "direct_multiphonon_cross_section_at_300_K_cm²": {"HSE06": 2.2e-21, "DD-r²SCAN": 2.1e-22, "HISS": 1.7e-21, "r²SCAN": 2.1e-21}, "its_range_among_the_hybrids_in_decades": 1.0, "in_HSE06": {"coupling_eV_per_u½Å": 0.011, "coupling_taken_at": "Mo_Al(+3)", "Sommerfeld_factor_at_300_K": 5.9e-06, "coefficient_at_300_K_cm³_per_s": 1.8e-14, "cross_section_cm²": {"150 K": 5.8e-23, "450 K": 1.2e-20}, "its_activation_energy_near_300_K_eV": 0.12}}, "agreement_between_methods": {"the_level_lies": {"in the gap's lower half": "HSE06, DD-r²SCAN, HISS and r²SCAN"}, "the_lower_barrier_on_the_curves_is": {"the hole's": "HSE06, DD-r²SCAN, HISS and r²SCAN"}, "the_electron's_capture_is": {"inverted": "HSE06, DD-r²SCAN, HISS and r²SCAN"}, "the_hole's_capture_is": {"inverted": "HSE06, DD-r²SCAN and HISS", "not inverted": "r²SCAN"}, "range_of_λ_among_the_hybrids_as_percent_of_its_mean": 9}, "atoms_in_HSE06": {"orbital_that_takes_the_carrier": "By Löwdin's projections at x = 0.5 and one k-point, which can make like atoms differ, it has 67% on Mo1 (mostly d), 9% on O1 (mostly p) and 7% on O2 (mostly p), and 0% on the half of the atoms that is furthest from the defect.", "bonds_and_near_distances_that_change_most_Å_from_+3_to_+2": ["Al5–O1 2.161 → 1.996", "O1–Mo1 1.804 → 1.927", "O2–Al4 2.160 → 2.047", "O1–Al2 2.157 → 2.050", "O2–Al1 2.157 → 2.057", "O2–Mo1 1.804 → 1.903"], "columns": "atom | place at x = 0, in Å from the defect's middle | move to x = 1, in Å | moments at x = 0 and 1, in μB | Bader charges likewise", "nearest_atoms": ["Mo1 | 0.00 0.00 0.00 | 0.04 -0.01 0.00 | 0.00 0.77 | 3.00 2.71", "O1 | -0.82 1.38 -0.83 | -0.10 0.03 -0.04 | 0.00 0.06 | -1.29 -1.48", "O2 | -0.78 -1.40 -0.83 | -0.02 -0.10 -0.01 | 0.00 0.05 | -1.30 -1.45", "O3 | 1.60 0.03 -0.83 | 0.03 0.03 -0.04 | 0.00 -0.01 | -1.29 -1.35", "O4 | -1.47 0.04 1.33 | 0.01 -0.01 0.00 | 0.00 0.00 | -1.51 -1.54", "O5 | 0.70 -1.29 1.33 | 0.00 -0.03 0.01 | 0.00 0.03 | -1.51 -1.53", "O6 | 0.77 1.25 1.33 | 0.00 0.03 0.02 | 0.00 0.04 | -1.51 -1.55", "Al1 | 0.02 -2.89 0.52 | -0.03 0.03 -0.03 | 0.00 0.01 | 2.59 2.59", "Al2 | -2.51 1.43 0.52 | 0.05 -0.01 -0.03 | 0.00 0.00 | 2.59 2.59", "Al3 | 0.07 2.84 -1.76 | -0.04 -0.03 0.03 | 0.00 0.00 | 2.59 2.59", "Al4 | 0.02 -2.82 -2.25 | -0.02 0.02 0.03 | 0.00 0.00 | 2.59 2.59", "Al5 | -2.45 1.40 -2.25 | 0.04 -0.01 0.04 | 0.00 0.01 | 2.59 2.59"]}, "curves_in_HSE06": {"columns": "x | Q in u½Å | the cell's energy in eV above its own minimum, of Mo_Al(+3) | of Mo_Al(+2). Brackets mark a point that the curve leaves out, as one charge's electrons are changing their state there or before it, and a dash one that wasn't obtained.", "points": ["-1.66 | -2.03 | 2.617 | –", "-1.24 | -1.52 | 1.414 | –", "-0.83 | -1.02 | 0.612 | –", "-0.41 | -0.51 | 0.148 | (1.581)", "0.00 | 0.00 | 0.000 | (0.824)", "0.25 | 0.31 | 0.051 | 0.469", "0.50 | 0.61 | 0.201 | 0.209", "0.75 | 0.92 | 0.446 | 0.052", "1.00 | 1.23 | 0.782 | 0.000", "1.41 | 1.73 | 1.521 | 0.140", "1.85 | 2.26 | 2.563 | 0.601", "2.29 | 2.81 | 3.860 | 1.405", "2.75 | 3.37 | (5.384) | 2.611"]}, "host_crystal": {"primitive_cell_Å": ["-4.7596 0.0000 0.0000", "2.3798 -4.1219 0.0000", "-2.3798 1.3740 4.3321"], "supercell_matrix": [[-2, -3, -1], [0, 2, -1], [3, 0, -1]], "nearest_image_Å": 12.7, "means_over_directions_in_r²SCAN": {"optical_permittivity": 3.1, "static_permittivity": 10.1, "mean_longitudinal_optical_phonon_meV": 108}, "masses_of_one_band_and_valley_in_HSE06": {"electron": {"density_of_states": 0.38, "harmonic_mean": 0.38}, "hole": {"density_of_states": 2.1, "harmonic_mean": 0.9}}}, "notes_on_the_results": {"notes_with_values_in_HSE06_unless_they_name_another_method": ["In HSE06, DD-r²SCAN and HISS the carrier changes its orbital on the defect between the minima. The curves keep to one orbital, so barriers beyond that change are less sure."]}, "run_times": ["HSE06 relaxation and search for lower electronic states in our DFT code, 3 runs (190 atoms): 18 to 43 s each on one H100.", "HSE06 in our DFT code: both charges' relaxations, the points of both curves, and the searches for lower electronic states (190 atoms): 265 s on one H100.", "HSE06 relaxation of the perfect supercell, and band edges in the primitive cell, in our DFT code (190 atoms): 22 s on one H200.", "HSE06 electron–phonon couplings with the band edges in our DFT code (190 atoms): 121 s on one H100.", "DD-r²SCAN in our DFT code: both charges' relaxations, the points of both curves, and the searches for lower electronic states (190 atoms): 254 s on one H100.", "DD-r²SCAN relaxation of the perfect supercell, and band edges in the primitive cell, in our DFT code (190 atoms): 14 s on one H200.", "HISS in our DFT code: both charges' relaxations, the points of both curves, and the searches for lower electronic states (190 atoms): 246 s on one H100.", "HISS relaxation of the perfect supercell, and band edges in the primitive cell, in our DFT code (190 atoms): 28 s on one H200.", "r²SCAN in our DFT code: both charges' relaxations, the points of both curves, and the searches for lower electronic states (190 atoms): 861 s on 32 vCPUs (AMD EPYC 9755).", "r²SCAN relaxation of the perfect supercell, and band edges in the primitive cell, in our DFT code (190 atoms): 12 s on 32 vCPUs (AMD EPYC)."]}